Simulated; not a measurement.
{"formula": "K2NiIO6", "space_group": "C2/m", "property": "refractive index and optical absorption", "method": {"name": "r²SCAN by independent particles, moved to HSE06's gap, without excitons, local fields, phonons or spin–orbit coupling", "program": "dft", "known_error": "We have no test on magnets, and in our tests on 54 other crystals with direct gaps over 1.2 eV, it missed the refractive index measured below the gap by 3% on average."}, "notes": ["The onsets share the error of HSE06's gap. In our tests on 44 magnetic insulators of 3d metals, HSE06 missed the measured gap, mostly an edge of absorption, by 0.7 eV on average, and was usually too wide.", "The remaining notes are on the crystal's structure and ground state.", "r²SCAN can choose the wrong magnetic order, or give one to a crystal that really has none."], "caution": "Some of these results are doubtful; see the notes after them.", "values": {"refractive_index_at_long_wavelengths": 1.84, "electronic_permittivity": 3.37, "refractive_index_at_589_nm": 1.9, "refractive_index_at_589_nm_by_polarisation": {"nearly perpendicular to the bc plane": 1.75, "along b": 1.77, "at 8° from c": 2.14}, "birefringence_at_long_wavelengths": 0.326, "birefringence_at_589_nm": 0.389, "abbe_number": 17, "onset_of_direct_absorption_at_1_per_μm_eV": 3.46, "onset_above_band_gap_eV": 0.7, "onset_of_direct_absorption_at_10_per_μm_eV": 3.74, "direct_absorption_at_589_nm_per_μm": 0, "efficiency_of_an_ideal_solar_cell_0.5_μm_thick_by_direct_absorption_percent": 1.9}, "structure": {"cell": {"a": 10.468, "b": 5.783, "c": 5.154, "beta": 98.43}, "sites": [["K", "4i", 0.3325, 0, 0.7928], ["Ni", "2a", 0, 0, 0], ["I", "2c", 0, 0, 0.5], ["O", "4i", 0.1493, 0, 0.3429], ["O", "8j", 0.0633, 0.215, 0.7709]], "relaxed_in": "r²SCAN", "starting_structure": "a calculated one from the Alexandria database"}, "ground_state": {"method": "r²SCAN", "program": "dft", "energy_above_hull_meV_per_atom": 76, "magnetic_order": "antiferromagnetic"}, "notes_on_the_results": {"notes": ["Every transition is moved up by 1.61 eV, which makes the least direct gap 2.81 eV, as in HSE06. The band gap in HSE06 is 2.76 eV, and without phonons nothing is absorbed between the two.", "The transition across r²SCAN's least direct gap is forbidden or nearly so: its Kane energy 2|p|²/m is under 0.01 eV. No transition at that point up to 3.0 eV higher has a mean Kane energy of 1 eV.", "Direct absorption that is under 1 per μm, but can still matter in a thick piece, begins at the least direct gap of 2.81 eV.", "Some polarisation reaches 1 per μm at 2.84 eV, and each has done so by 3.47 eV. But they don't all reach it at once until 3.64 eV.", "Up to 10 eV, the mean ε₂, smoothed by 0.1 eV, has peaks of 2.9 at 4.3 eV, 2.6 at 4.7 eV, 1.9 at 5.2 eV and 3.5 at 6.7 eV.", "Sunlight (AM1.5G) offers 3.4 mA/cm² above the band gap of 2.76 eV, of which a film 500 nm thick on a mirror, with no reflection at its front, absorbs 0.9. With only the radiative loss of a perfect absorber with that gap, a film's efficiency would be 1.9%. That is as uncertain as the absorption near the edge.", "The shift exceeds the gap that it corrects, so the strength of the absorption near the edge is uncertain. Where that absorption is strong, the index is uncertain too, even at long wavelengths. In a magnet one shift for all transitions is crude, and those within an ion's own shell, which colour many such crystals, are missing. If p, d or f levels of I form a band edge, spin–orbit coupling mixes them, which can brighten a weak or forbidden transition, though not one that parity forbids, and can shrink the spread between polarisations.", "The remaining notes are on the crystal's structure and ground state.", "The crystal's relaxation began in space group P-3m1 with 10 atoms in the primitive cell, and didn't keep that symmetry.", "Without a U, the gap in r²SCAN of a compound with moments on an open d shell can be several times too narrow."]}, "run_times": {"this_property": ["HSE06 single point with band energies (20 atoms, 24 k-points, bands at 5 k-points, spin-polarised): 41 s on 16 vCPUs (Intel Xeon).", "r²SCAN single point with independent-particle optics (20 atoms, 147 k-points, 164 bands, k·p interpolation between the k-points, spin-polarised): 1.9 min on 16 vCPUs (Intel Xeon).", "r²SCAN single point with independent-particle optics (20 atoms, 147 k-points, 1 k-point for the optics, 37 empty bands, spin-polarised): 41 s on 16 vCPUs (Intel Xeon).", "Together these used 51 vCPU-minutes."]}}